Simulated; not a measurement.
{"formula": "MgMnPa2O8", "space_group": "C2", "property": "effective masses", "method": {"name": "r²SCAN without spin–orbit coupling or phonons, as the bare bands' conductivity masses, averaged over each edge's carriers at 300 K", "program": "The DFT code and BoltzTraP2 26.3.1"}, "notes": ["A carrier's mass is the harmonic mean over directions.", "The distance to the next band is the least at one k-point, among the states within 0.1 eV of the edge.", "The masses are averaged over magnetic domains.", "The moments are held in their order, which a real crystal may have lost at 300 K. Another order, even of nearly the same energy, can halve or double a heavy mass.", "In reality an actinide's 5f bands are much changed by spin–orbit coupling and by correlation, which are left out, so the figures for any edge that is made of them are only a rough guide.", "The remaining notes are on the crystal's structure and ground state.", "Few compounds of Pa have been made, so a missing competing phase is likelier than usual.", "r²SCAN can choose the wrong magnetic order, or give one to a crystal that really has none."], "caution": "Some of these results are doubtful; see the notes after them.", "values": {"electron_mass_mₑ": 4.6, "electron_masses_by_direction_mₑ": {"at 6° from the normal to the bc plane": 2.2, "along b": 8.1, "at 6° from c": 13}, "electron_density_of_states_mass_mₑ": 4.5, "effective_density_of_conduction_states_at_300_K_per_cm3": 2.4e+20, "distance_to_the_next_conduction_band_of_its_spin_eV": 0.1, "hole_mass_mₑ": 4.6, "hole_masses_by_direction_mₑ": {"at 15° from the normal to the ab plane": 3.3, "at 15° from a": 5.0, "along b": 6.7}, "hole_density_of_states_mass_mₑ": 5.6, "effective_density_of_valence_states_at_300_K_per_cm3": 3.4e+20, "distance_to_the_next_valence_band_of_its_spin_eV": 0.05}, "structure": {"cell": {"a": 6.667, "b": 10.772, "c": 5.004, "beta": 128.93}, "sites": [["Mg", "2a", 0, 0, 0], ["Mn", "2b", 0, 0.833, 0.5], ["Pa", "2a", 0, 0.5452, 0], ["Pa", "2b", 0, 0.2757, 0.5], ["O", "4c", 0.1509, 0.7081, 0.4148], ["O", "4c", 0.1626, 0.1229, 0.8823], ["O", "4c", 0.2436, 0.9396, 0.494], ["O", "4c", 0.249, 0.8735, 0.9777]], "relaxed_in": "r²SCAN", "starting_structure": "a calculated one from the Alexandria database"}, "ground_state": {"method": "r²SCAN", "program": "dft", "energy_above_hull_meV_per_atom": 48, "magnetic_order": "antiferromagnetic"}, "notes_on_the_results": {"notes": ["The magnetic cell is twice as large as the crystal's primitive cell. That folds the bands, so the next band can be the same one, brought from another wavevector.", "The remaining notes are on the crystal's structure and ground state.", "The crystal's relaxation began in space group I-4 with 12 atoms in the primitive cell, and didn't keep that symmetry.", "Without a U, the gap in r²SCAN of a compound with moments on an open d shell can be several times too narrow."], "on_the_method": {"known_error": "We have no test on magnets or on bands as narrow as its electrons' and holes', whose masses depend strongly on the functional, and whose real carriers often hop as small polarons."}}, "run_times": {"this_property": ["r²SCAN single point with band energies, 6 runs (24 atoms, 144 k-points, spin-polarised): from 38 s (bands at 1 k-point) to 3.8 min (bands at 320 k-points) on 16 vCPUs, summing to 11 min.", "BoltzTraP2, band interpolation and Boltzmann transport (24 atoms, 14 bands, 386 irreducible k-points): 13 s on 4 vCPUs (AMD EPYC).", "Together these used 2.8 vCPU-hours."]}}